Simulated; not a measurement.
{"formula": "Pb2UO2(PO4)2", "space_group": "P-1", "property": "effective masses", "method": {"name": "r²SCAN without spin–orbit coupling or phonons, as the bare bands' conductivity masses, averaged over each edge's carriers at 300 K", "program": "The DFT code and BoltzTraP2 26.3.1"}, "notes": ["A carrier's mass is the harmonic mean over directions.", "The distance to the next band is the least at one k-point, among the states within 0.1 eV of the edge.", "A density-of-states mass gives the effective density of states at 300 K, and can lie under the conductivity mass where a band isn't parabolic.", "Values are capped at 50 mₑ. A heavier mass is only rough, and the interpolation's noise can make it far too light.", "In reality an actinide's 5f bands are much changed by spin–orbit coupling and by correlation, which are left out, so the figures for any edge that is made of them are only a rough guide.", "Coordinates of k are in the reciprocal axes of the conventional cell.", "The remaining notes are on the crystal's structure and ground state.", "Where empty 5f levels set the gap, that in r²SCAN can be far narrower than a hybrid functional's, and we haven't tested it against measurement.", "With spin–orbit coupling a gap in r²SCAN is usually too narrow, so it needn't be nearer the real one than the gap without."], "caution": "Some of these results are doubtful; see the notes after them.", "values": {"electron_mass_mₑ": "over 50", "electron_masses_by_direction_mₑ": {"along a": "over 50", "at 3° from the normal to the ab plane": "over 50", "at 5° from the normal to the ac plane": "over 50"}, "electron_density_of_states_mass_mₑ": 30, "effective_density_of_conduction_states_at_300_K_per_cm3": 4.2e+21, "conduction_bottom_at": "zone-boundary point k = (0.5, 0, 0.5)", "distance_to_the_next_conduction_band_eV": 0.07, "hole_mass_mₑ": 3.1, "hole_masses_by_direction_mₑ": {"at 5° from b": 1.2, "at 13° from the normal to the bc plane": 11, "normal to the ab plane": 41}, "hole_density_of_states_mass_mₑ": 5.1, "effective_density_of_valence_states_at_300_K_per_cm3": 2.9e+20, "valence_top_at": "zone-boundary point k = (0, 0.5, 0)", "distance_to_the_next_valence_band_eV": 0.11}, "structure": {"cell": {"a": 6.682, "b": 6.873, "c": 10.485, "alpha": 86.09, "beta": 78.15, "gamma": 81.61}, "sites": [["Pb", "2i", 0.233, 0.45, 0.2274], ["Pb", "2i", 0.2259, 0.7993, 0.548], ["U", "2i", 0.3856, 0.1164, 0.8395], ["P", "2i", 0.1329, 0.9663, 0.1823], ["P", "2i", 0.2208, 0.3165, 0.5501], ["O", "2i", 0.0345, 0.1399, 0.851], ["O", "2i", 0.0436, 0.1601, 0.2475], ["O", "2i", 0.0923, 0.1637, 0.5205], ["O", "2i", 0.0876, 0.4829, 0.6329], ["O", "2i", 0.2651, 0.8273, 0.2659], ["O", "2i", 0.2993, 0.0046, 0.0587], ["O", "2i", 0.3371, 0.413, 0.425], ["O", "2i", 0.3569, 0.3631, 0.8921], ["O", "2i", 0.3811, 0.2048, 0.6258], ["O", "2i", 0.4272, 0.8662, 0.7881]], "relaxed_in": "r²SCAN", "starting_structure": "a measured one from the Crystallography Open Database"}, "ground_state": {"method": "r²SCAN", "program": "dft", "energy_above_hull_meV_per_atom": 0, "magnetic_order": "none"}, "notes_on_the_results": {"notes": ["The conduction band comes within 0.02 eV of its bottom at the zone-boundary point k = (0, 0.5, 0) too.", "Electrons, whose edge lies at the zone-boundary point k = (0.5, 0, 0.5): 940 mₑ along a, 4500 at 3° from the normal to the ab plane and 13000 at 5° from the normal to the ac plane, with a harmonic mean of 2200. Their band comes within 0.02 eV of that edge at the zone-boundary point k = (0, 0.5, 0), where the gap counts as direct. Their density-of-states mass, with all bands and valleys, is 30.2 mₑ. At the edge's own wavevector, the next band lies 0.08 eV higher. Among the states within 0.1 eV of the edge, that vertical distance falls to about 0.07 eV."], "on_the_method": {"known_error": "We have no test on bands as narrow as its electrons' and holes', whose masses depend strongly on the functional, and whose real carriers often hop as small polarons."}}, "run_times": {"this_property": ["r²SCAN single point with band energies, 5 runs (30 atoms, 24 k-points): from 27 s (bands at 61 k-points) to 2.9 min (bands at 303 k-points) on 16 vCPUs (AMD EPYC), summing to 7.5 min.", "BoltzTraP2, band interpolation and Boltzmann transport (30 atoms, 11 bands, 589 irreducible k-points): 7 s on 4 vCPUs (Intel Xeon).", "Together these used 2.0 vCPU-hours."]}}